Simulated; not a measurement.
{"formula": "CeMnO4", "space_group": "I-4m2", "property": "relaxed structure and formation energy", "method": {"name": "r²SCAN+U (U = 1 eV on Ce and 1.7 eV on Mn)", "program": "dft", "known_error": "On oxides and halides of Ce and uranium in our tests, it missed measured formation enthalpies by 0.04 eV per atom on average."}, "notes": ["A learned potential took the relaxation's first steps, and DFT finished it. No distortion of lower symmetry was looked for, except any that an order of spins or orbitals brings, so the crystal may be unstable against one.", "The hull is built from a list of measured and predicted phases of these elements, in the same method. Most of those were relaxed by a learned potential and then loosely by DFT, which in a few left the potential's cell as it was.", "The energies of the metals with a U, and of O₂, F₂ and Cl₂, each have a shift that is fitted to measured formation enthalpies.", "A label such as O1 counts that element's sites, in the structure's order.", "The formation energy is relative to Ce's fitted energy, Mn's fitted energy and O₂'s fitted energy.", "Our list of phases has no other structure of this formula, so none was compared.", "r²SCAN+U can choose the wrong magnetic order, or give one to a crystal that really has none."], "caution": "Some of these results are doubtful; see the notes after them.", "values": {"formation_energy_eV_per_atom": -2.489, "energy_above_hull_meV_per_atom": 312, "band_gap_eV": 0.0, "states_at_fermi_level_per_eV_per_atom": 0.05, "unenhanced_sommerfeld_coefficient_mJ_per_K2_per_mol_of_atoms": 0.13, "density_g_per_cm3": 5.08, "volume_Å3_per_atom": 14.13, "magnetic_order": "ferromagnetic", "kind_of_order_is_decided_in_this_method": false, "net_moment_μB_per_formula_unit": 3.0, "dimensions_of_bonding": 3, "is_polar": false, "nearest_neighbours_Å": {"Mn–O": 1.86, "Ce–O": 2.15}, "neighbours": {"Ce": "6 O (4 at 2.15 and 2 at 2.33 Å)", "Mn": "6 O (2 at 1.86 and 4 at 2.02 Å) [MnO₆ octahedron, angles 81 to 99°]", "O1": "2 Mn at 2.02 Å (162° apart) and 1 Ce at 2.33 Å", "O2": "1 Mn at 1.86 Å and 2 Ce at 2.15 Å"}, "shortest_distances_of_other_pairs_Å": {"Ce–Mn": 3.32, "Ce–Ce": 4.0, "Mn–Mn": 4.0}, "lowest_mixture_of_other_formulas": [{"formula": "CeO2", "space_group": "Fm-3m", "share_of_atoms": 0.5, "formation_energy_eV_per_atom": -3.768, "structure_is_from": "the Materials Project"}, {"formula": "MnO2", "space_group": "P4_2/mnm", "share_of_atoms": 0.5, "formation_energy_eV_per_atom": -1.836, "structure_is_from": "the Materials Project"}], "energy_above_that_mixture_meV_per_atom": 312}, "structure": {"cell": {"a": 3.996, "c": 10.615}, "sites": [["Ce", "2a", 0, 0, 0], ["Mn", "2c", 0, 0.5, 0.25], ["O", "4e", 0, 0, 0.2198], ["O", "4f", 0, 0.5, 0.075]], "relaxed_in": "r²SCAN+U (U = 1 eV on Ce and 1.7 eV on Mn)", "before_relaxation": {"source": "a calculated one from the Alexandria database", "space_group": "I-4m2", "cell": {"a": 4.094, "c": 10.59}, "sites": [["Ce", "2a", 0, 0, 0], ["Mn", "2c", 0, 0.5, 0.25], ["O", "4e", 0, 0, 0.2201], ["O", "4f", 0, 0.5, 0.0704]]}}, "notes_on_the_results": {"notes": ["The states at the Fermi level are averaged over about 0.1 eV. Its bands overlap so little that this average may be what gives it most of them, so they and the Sommerfeld coefficient are only rough.", "Through its 6 O, Ce shares edges with 4 Mn, and corners with 4 Ce (Ce–O–Ce 137°). Through its 6 O, Mn shares edges with 4 Ce, and corners with 4 Mn (Mn–O–Mn 162°).", "The magnetic order is undecided, since the lowest states are too close to rank with confidence.", "Occupations of the f and d shells' natural orbitals, out of 1 for each spin, with U = 1 eV on Ce and 1.7 eV on Mn: Ce, 0.12, 0.07 × 3, 0.04 × 2, 0.03 in both spins; Mn, majority 0.99 × 3, 0.61, 0.49 and minority 0.29, 0.24, 0.11 × 3.", "The electrons with a U may settle in several states, and this is the lowest that a search found in this cell.", "It has no gap, as the valence and conduction bands overlap, by at least 0.13 eV.", "The crystal comes out as a metal with its U, which suits insulators: a U favours moments, and an order of charges or orbitals that would open a gap can be missed."]}, "run_times": {"relaxation_and_ground_state": ["The learned potential PET-OMat, first guess at the structure, which DFT may not use (6 atoms): 12 s on 4 vCPUs (AMD EPYC).", "r²SCAN+U single point, 10 runs: from 8 s (6 atoms, 75 k-points, spin-polarised, light settings) to 80 s (6 atoms, 972 k-points, spin-polarised) on 4 vCPUs (Intel Xeon), summing to 6.0 min.", "r²SCAN+U single point, 3 runs (spin-polarised): from 36 s (12 atoms, 486 k-points) to 2.0 min (24 atoms, 144 k-points, light settings) on 16 vCPUs (Intel Xeon), summing to 3.5 min.", "r²SCAN+U search for the lowest filling of the orbitals, 2 runs (6 atoms, 32 k-points, spin-polarised, light settings): 8 to 9 s each on 4 vCPUs (Intel Xeon).", "r²SCAN+U relaxation (6 atoms, 512 k-points, spin-polarised, 6 steps): 56 s on 16 vCPUs (Intel Xeon).", "r²SCAN+U single point with band energies, 2 runs (6 atoms, 972 k-points, spin-polarised): 32 s (bands at 210 k-points) and 46 s (bands at 717 k-points) on 16 vCPUs (Intel Xeon).", "r²SCAN+U single point with band energies, 3 runs (6 atoms, 972 k-points, spin-polarised): from 69 s (bands at 26 k-points) to 72 s (bands at 8 k-points) on 4 vCPUs (Intel Xeon), summing to 3.5 min.", "Together these used 2.2 vCPU-hours."]}}